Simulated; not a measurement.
{"formula": "Ag2TeCl6", "space_group": "R-3", "property": "relaxed structure and formation energy", "method": {"name": "r²SCAN+rVV10", "program": "dft", "known_error": "On layered crystals in our tests, it missed measured formation enthalpies by 0.08 eV per atom and volumes by 1.9% on average. Its competing phases and elements may have used any of our builds. Put on one zero, their energies agreed within 0.13 meV per atom in nine of ten, but about one magnetic run in fifty ended in another state."}, "notes": ["The values with spin–orbit coupling rest on a further run, with no atom moved. All the others leave it out.", "The hull is built from a list of measured and predicted phases of these elements, in the same method. Most of those were relaxed by a learned potential and then loosely by DFT, which in a few left the potential's cell as it was.", "In our tests the cohesive energies of 22 transition metals missed by 0.4 eV per atom on average, and a compound carries its elements' errors in proportion.", "The formation energy is relative to fcc Ag, trigonal Te and Cl₂ molecules.", "r²SCAN+rVV10 puts Cu's and Ag's filled d levels too high, so such a compound's gap is typically 1 to 2 eV too narrow, and can close.", "With spin–orbit coupling a gap in r²SCAN+rVV10 is usually too narrow, so it needn't be nearer the real one than the gap without."], "caution": "Some of these results are doubtful; see the notes after them.", "structure": {"cell": {"a": 6.751, "c": 17.064}, "sites": [["Ag", "6c", 0, 0, 0.3057], ["Te", "3a", 0, 0, 0], ["Cl", "18f", 0.0292, 0.3275, 0.0847]], "relaxed_in": "r²SCAN+rVV10", "before_relaxation": {"source": "a calculated one, made by putting other elements into a structure from the Materials Project or the Crystallography Open Database and relaxing it with the learned potential PET-OMat", "space_group": "R-3", "cell": {"a": 6.929, "c": 19.869}, "sites": [["Ag", "6c", 0, 0, 0.331], ["Te", "3a", 0, 0, 0], ["Cl", "18f", 0.0015, 0.3097, 0.0728]]}}, "values": {"formation_energy_eV_per_atom": -0.724, "energy_above_hull_meV_per_atom": 21, "cohesive_energy_eV_per_atom": 2.58, "band_gap_eV": 2.71, "gap_is_direct": false, "least_direct_gap_eV": 2.82, "density_g_per_cm3": 4.11, "volume_Å3_per_atom": 24.94, "magnetic_order": "none", "formation_energy_with_spin_orbit_eV_per_atom": -0.716, "band_gap_with_spin_orbit_eV": 2.41, "least_direct_gap_with_spin_orbit_eV": 2.53, "dimensions_of_bonding": 2, "is_polar": false, "nearest_neighbours_Å": {"Te–Cl": 2.56, "Ag–Cl": 2.65}, "neighbours": {"Ag": "6 Cl (3 at 2.65 and 3 at 2.90 Å) [AgCl₆ octahedron, angles 80 to 107°]", "Te": "6 Cl at 2.56 Å [TeCl₆ octahedron]", "Cl": "1 Te at 2.56 Å and 2 Ag at 2.65 and 2.90 Å"}, "lowest_mixture_of_other_formulas": [{"formula": "TeCl4", "space_group": "C2/c", "share_of_atoms": 0.556, "formation_energy_eV_per_atom": -0.803, "structure_is_from": "the Materials Project"}, {"formula": "AgCl", "space_group": "Fm-3m", "share_of_atoms": 0.444, "formation_energy_eV_per_atom": -0.673, "structure_is_from": "the Materials Project"}], "energy_above_that_mixture_meV_per_atom": 21}, "notes_on_the_results": {"notes": ["DFT reaches this structure both by itself and after a learned potential has taken the relaxation's first steps. No distortion of lower symmetry was looked for, except any that an order of spins or orbitals brings, so the crystal may be unstable against one.", "The crystal's relaxation moved far from the starting structure.", "Through its 6 Cl, Ag shares edges with 3 Ag and 3 Te. Through its 6 Cl, Te shares edges with 6 Ag.", "The strongest bonds, judged by their lengths, form layers, and the shortest contact between those is Cl–Cl at 3.55 Å.", "Another structure of this formula, one from Alexandria in space group Pnnm, is level with the crystal, and its volume is about 4% larger.", "No moments survive from a start with parallel spins.", "The band gap is indirect, from a point near k = (0.16, 0.23, 0.51) to a point near k = (0, 0, 0.67). The least direct gap lies at a point near k = (0.27, 0.12, 0.38). Here k is in the reciprocal axes of the conventional cell."]}, "run_times": {"relaxation_and_ground_state": ["The learned potential PET-MAD, first guess at the structure, which DFT may not use (9 atoms): 12 s on 4 vCPUs (Intel Xeon).", "r²SCAN+rVV10 single point, 3 runs (9 atoms): from 6 s to 21 s (both of those: 50 k-points, spin-polarised) on 4 vCPUs, summing to 33 s.", "r²SCAN+rVV10 relaxation, 4 runs (9 atoms): from 6 s (3×3×3 k-mesh, 2 steps) to 34 s (25 k-points, 9 steps) on 4 vCPUs, summing to 83 s.", "r²SCAN+rVV10 single point with band energies (9 atoms, 50 k-points, bands at 42 k-points): 6 s on 16 vCPUs (AMD EPYC).", "r²SCAN+rVV10 single point with band energies, 2 runs (9 atoms, 50 k-points): 6 s (bands at 45 k-points) and 11 s (bands at 15 k-points) on 4 vCPUs.", "r²SCAN+rVV10+SOC single point with band energies (9 atoms, 3×3×3 k-mesh, bands at 9 k-points): 11 s on 4 vCPUs (AMD EPYC).", "r²SCAN+rVV10+SOC single point with band energies (9 atoms, 3×3×3 k-mesh, with a search for the band edges over many further k-points): 7 s on 16 vCPUs (AMD EPYC).", "Together these used 14 vCPU-minutes."]}}